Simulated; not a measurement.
{"formula": "Dy3CuGeSe7", "space_group": "P6_3", "property": "point defect", "of": {"defect": "Zr on Dy's site"}, "method": {"name": "r²SCAN supercell at one k-point, searched from several starting structures in PBEsol, corrected for its size, and set against HSE06's band edges", "program": "VASP 6.6.1, with our DFT code for the band edges and the permittivity, and pydefect 0.10.1 for the correction"}, "notes": ["Charges from +1 to −3 were calculated, in a supercell of 48 atoms whose images lie 10.2 Å apart. There, at one mean-value k-point, away from Γ, VASP relaxed 20 defect structures with PBEsol, and then, with r²SCAN, the best at each charge that the defect held. A relaxation stops, often at its first step in the second functional, once it is predicted to gain under 4 meV more in the first or 8 meV in the second, and that gain is counted. One that runs out of steps may have up to 50 meV left. The size correction (after Kumagai and Oba) uses a static permittivity of 16.3 to 16.6 by axis.", "Aligned by the mean electrostatic potential, HSE06's valence-band top lies 0.38 eV below r²SCAN's, and its conduction-band bottom 0.18 eV above r²SCAN's, whose gap is 1.48 eV with the supercell's settings. The 4f electrons of Dy are held in the core, so any band edge, level or trapping that they would bring is left out. Unless it is said below, a deep level stays put while those edges move, so its depth changes by that edge's shift.", "Only the nearest neighbours are listed, so longer bonds may be left out.", "The remaining notes are on the crystal's structure and ground state.", "Dy is calculated as trivalent, with its 4f electrons held in the core, so their moment and levels are left out. Its PAW file is pslibrary's, regenerated with an added f projector that was set by agreement with VASP.", "r²SCAN puts Cu's and Ag's filled d levels too high, so such a compound's gap is typically 0.6 to 1.1 eV too narrow, and can close."], "caution": "Some of these results are doubtful; see the notes after them.", "values": {"host_band_gap_eV": 2.04, "stable_charges": [1, 0], "further_charges_may_be_stable": true, "transition_levels": [{"charges": "+1/0", "above_valence_band_eV": 1.62, "below_conduction_band_eV": 0.42}], "formation_energy_with_fermi_level_at_valence_band_top_eV": {"+1": -0.2, "0": 1.42}, "formation_energy_with_fermi_level_in_mid_gap_eV": 0.82, "growth_for_these_energies": {"favours_the_defect": "most", "chemical_potentials_from_elements_at_0_K_eV": {"Zr": -3.78, "Dy": -4.79}, "in_equilibrium_with": ["the phases into which the crystal would decompose, in its place", "elemental Ge", "solid Dy₂Se₃ (structure by analogy)", "solid GeSe₂ from the Materials Project", "solid ZrSe₂ from the Materials Project"]}, "unpaired_electrons_outside_4f_shells": {"+1": 0, "0": 1}}, "structure": {"cell": {"a": 10.234, "c": 6.168}, "sites": [["Dy", "6c", 0.1411, 0.3574, 0], ["Cu", "2a", 0, 0, 0.4271], ["Ge", "2b", "1/3", "2/3", 0.5832], ["Se", "2b", "1/3", "2/3", 0.2031], ["Se", "6c", 0.0931, 0.5719, 0.746], ["Se", "6c", 0.107, 0.262, 0.4485]], "relaxed_in": "r²SCAN", "starting_structure": "a measured one from the Crystallography Open Database"}, "ground_state": {"method": "r²SCAN", "program": "our DFT code", "energy_above_hull_meV_per_atom": 7, "magnetic_order_without_4f_moments": "none"}, "notes_on_the_results": {"notes": ["At a charge of +1, it has 7 Se at 2.69 to 3.14 Å and 1 Cu at 3.07 Å, where Dy had 7 Se at 2.84 to 3.21 Å and 1 Cu at 3.22 Å. At a charge of 0, with one unpaired electron and 74% of the atoms' spin on one Zr, it has 7 Se at 2.81 to 3.18 Å and 1 Cu at 3.22 Å, where Dy had 7 Se at 2.84 to 3.21 Å and 1 Cu at 3.22 Å. At a charge of −3, it has 7 Se at 2.75 to 3.01 Å and 1 Cu at 3.29 Å, where Dy had 7 Se at 2.84 to 3.21 Å and 1 Cu at 3.22 Å.", "These energies put the crystal 7 meV per atom above its competing phases of other formulas, which is within the functional's error, so it is taken as level with them, which narrows the chemical potentials' range or fixes them.", "The following capture's numbers are only for information, and aren't settled, since the energy of one of its two charges isn't. At a charge of −3 the defect can capture a hole from the valence-band top, which frees 1.51 eV. The atoms then move, by 10.5 amu^½ Å in mass-weighted distance, and give 0.24 eV to phonons, so the emission peaks at 1.27 eV. By the forces that set off that motion, the phonons' mean energy is 14 meV, and so the Huang–Rhys factor is 17. That makes the band 0.14 eV wide at half its height in the cold, and 0.27 eV at 300 K. The two states' parabolas cross 1.7 eV up, which is the classical barrier to capture without light. Any error in HSE06's gap passes into these energies. This capture is at the level (−2/−3), 1.51 eV above the valence-band top and 0.53 eV below the conduction-band bottom. That isn't among the levels above, since the state at a charge of −2 misses being stable by 0.40 eV where it comes nearest. In that state, with one unpaired electron and 43% of the atoms' spin on one Zr, two Ge and one Se, it has 7 Se at 2.72 to 3.19 Å and 1 Cu at 3.33 Å, where Dy had 7 Se at 2.84 to 3.21 Å and 1 Cu at 3.22 Å.", "Where Zr has a partly filled d or f shell, its levels are less sure, since r²SCAN misplaces such a shell. At a charge of −1 the extra electrons spread widely from each of the search's usual starting structures that settled in PBEsol, whose conduction band lies too low. So four distorted starting structures were relaxed again at a k-point where that band lies 0.29 eV higher. None gave a settled structure with those electrons localised in the gap. A DX centre isn't ruled out.", "The charge −1 misses being stable by 0.31 eV. But its electron is taken to move with the conduction-band bottom from r²SCAN to HSE06, which adds 0.35 eV, while those at −3 aren't, in much the same structure. So it may be stable, and its energy and levels aren't settled. Whether a charge more negative than 0 is stable isn't known, since that turns on an energy that this method can't give.", "These numbers aren't settled, and are only for information. With the Fermi level at the valence-band top, the formation energy came out at 3.64 eV at a charge of −1, 5.65 eV at −2 and 7.16 eV at −3. Counted from the valence-band top, the runs put the level (0/−3) at 1.91 eV.", "With the Fermi level less than 0.20 eV above the valence-band top its energy is below zero, so it would form until it had pushed the Fermi level back."], "on_the_method": {"known_error": "Twenty donors' levels were 0.15 eV from measured ones on average, but the seven deeper than 0.1 eV were 0.4 off and the worst 1.4; formation energies were 0.5 eV off for Schottky and Frenkel pairs, nearly all in halides, and a like calculation of neutral oxygen vacancies was 0.8 eV off."}}, "run_times": {"this_property": ["Our DFT code, r²SCAN single point (24 atoms, 36 k-points): 47 s on 4 vCPUs (AMD EPYC).", "Our DFT code, HSE06 single point with band energies (24 atoms, 45 k-points, bands at 2 k-points): 5.0 min on 32 vCPUs (AMD EPYC).", "Our DFT code, r²SCAN single point with band energies (24 atoms, 45 k-points, bands at 4 k-points): 56 s on 4 vCPUs (AMD EPYC).", "Our DFT code, r²SCAN DFPT Γ-point phonons, permittivity and Born charges with their ground state (24 atoms, 45 k-points, 288-point k-mesh for the field's response in a reduced basis): 59 min on 16 vCPUs (AMD EPYC).", "pydefect, finite-size charge corrections, 25 runs: 2 to 3 s each on 4 vCPUs (AMD EPYC), summing to 62 s.", "Its runs, timed or not, include those on the perfect crystal, and any on an element, but not those behind its hull of competing phases."]}}